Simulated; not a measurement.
{"material": "amorphous C₄₅H₄₅B₁₀ at 2.194 g/cm³", "nominal_atomic_percent": {"B": 10.0, "C": 45.0, "H": 45.0}, "how_its_cells_were_made": "Learned potentials (NEPs) cooled 6 melts of about 147 atoms (starting temperature 4000 K) at 8.8 to 560 K/ps, at the stated density. Of several coolings of each, the amorphous one of lowest energy was annealed by the learned potential PET-MAD. The amorphous ones were 6 from NEP89. VASP, in r²SCAN+rVV10 without spin, then relaxed each glass's atoms at 0 K. Springs hindered gas molecules from forming while it was hot. The density is an input. So fast a quench leaves far more dangling bonds than a real film has, and the composition may really crystallise or unmix.", "cells": 6, "density": {"method": "It's an input.", "g_per_cm3": 2.19}, "pressure": {"method": "The static pressure at that density, in r²SCAN+rVV10 by our DFT code.", "known_error": "It was within 1.5 GPa of VASP's in 19 films. It depends on the quench, and isn't a prediction of a deposited film's stress.", "caution": "Some of these results are doubtful; see the notes after them.", "gpa": 22.9, "notes_on_the_results": {"caution": ["At this density the quenched network is strongly compressed, so the values below aren't those of a film that is free of stress."]}}, "thermal_conductivity": {"method": "Calculated by the harmonic theory of Allen and Feldman, in r²SCAN+rVV10 without spin, by our plane-wave PAW DFT code. That relaxed each cell's atoms again at its volume, to 0.003 eV/Å, and found its force constants by perturbation theory, at 500 eV and the k-point (¼, ¼, ¼). They were interpolated to 4×4×4 wavevectors, with the long-ranged forces of the Born charges. Those forces are left out in cells 2, 3, 4 and 5, where the filled and empty levels at that k-point, which may be a defect's, lie within 0.5 eV, and the levels there are smeared by 0.05 eV. A mode's diffusivity sums its couplings to the others by the heat flux, and we gave that sum's delta function a Gaussian's standard deviation of 2.4 to 2.5 meV, which is four spacings of the lower half of the modes. The modes have Bose–Einstein statistics, and the structure is frozen at every temperature. Anharmonicity, the long free paths of sound waves, any electrons' heat and a film's interfaces are left out.", "known_error": "It failed its check, and can read far too low. For 17 films of silicon nitride, silicon and carbon at room temperature, it gave a median 0.7 of the measured value, and 0.4 to 1.0 for eight in ten. It told them apart no better than one constant does. Hydrogenated silicon came out at a third of the measured value, and a bulk diamond-like carbon at under a tenth. Three carbon films read 0.8 to 1.5 at room temperature, and 0.4 to 0.9 at 100 K.", "numerical_tests": "In tests on ten networks' cells, more k-points moved the value at 300 K by 1% or less, and the Born charges' forces by up to 3%. Twice the atoms raised silicon's by 11%. VASP's force constants, with our own sum, agreed within about 1% in one cell.", "cautions": ["Some of these results are doubtful; see the notes after them."], "at_300_k_w_per_m_k": 1.35, "its_standard_error_over_the_cells": 0.02, "by_cell_at_300_k_w_per_m_k": {"1": 1.29, "2": 1.43, "3": 1.4, "4": 1.3, "5": 1.39, "6": 1.32}, "thermal_diffusivity_at_300_k_mm2_per_s": 0.63, "by_temperature_w_per_m_k": {"100 K": 0.41, "150 K": 0.701, "200 K": 0.957, "250 K": 1.17, "300 K": 1.35, "400 K": 1.63, "500 K": 1.82, "600 K": 1.95}, "notes_on_the_results": {"cautions": ["In every cell, halving or doubling the Gaussian changes the value at 100 K by 21 to 27%."]}}, "minimum_thermal_conductivity": {"method": "Cahill and Pohl's formula, for comparison, with the speeds of sound from Voigt's averages of VASP's r²SCAN+rVV10 elastic constants. For those a learned potential proposed how the ions follow a strain.", "known_error": "For 17 films, the value at 300 K was a median 0.75 of the measured one, and 0.55 to 1.5 for eight in ten. It told them apart no better than one constant does.", "longitudinal_and_transverse_speeds_km_per_s": [12.3, 6.74], "at_300_k_w_per_m_k": 2.1, "at_high_temperature_w_per_m_k": 4.7}, "thermodynamics": {"method": "Our harmonic sums over the same r²SCAN+rVV10 modes of our DFT code, at constant volume.", "known_error": "They weren't checked against measurements. They leave out anharmonicity, expansion, the glass transition and the configurational entropy.", "heat_capacity_j_per_g_k": {"100 K": 0.156, "150 K": 0.337, "200 K": 0.541, "250 K": 0.758, "300 K": 0.98, "400 K": 1.4, "500 K": 1.75, "600 K": 2.04}, "vibrational_entropy_at_300_k_j_per_k_and_mole_of_atoms": 4.07, "zero_point_energy_mev_per_atom": 234.0}, "vibrations": {"method": "Our sums over the same harmonic r²SCAN+rVV10 modes and Allen–Feldman diffusivities of our DFT code, with the cells pooled. A participation ratio is 1 where all atoms share a mode's energy equally.", "known_error": "They weren't checked against measurements. In four cells of various glasses, VASP's wavenumbers agreed within about 5 cm⁻¹ (root mean square). So small a cell describes the lowest band poorly, and overstates a localised mode's participation ratio.", "columns": ["per cent of the modes", "their mean diffusivity in mm²/s", "per cent of the conductivity at 300 K", "their mean participation ratio at Γ", "per cent of the infrared intensity at Γ, by the Born charges of cells 1 and 6"], "by_wavenumber_per_cm": {"0 to 200": [2.2, 1.758, 21.8, 0.31, 1.1], "200 to 400": [8.8, 0.834, 36.1, 0.35, 3.4], "400 to 600": [11.0, 0.59, 24.2, 0.37, 7.0], "600 to 800": [9.9, 0.41, 10.3, 0.34, 9.4], "800 to 1000": [10.8, 0.264, 4.3, 0.33, 12.9], "1000 to 1200": [15.0, 0.19, 2.4, 0.31, 15.8], "1200 to 1400": [16.9, 0.119, 0.9, 0.25, 15.6], "1400 to 1600": [9.1, 0.046, 0.1, 0.11, 6.5], "1600 to 1800": [1.1, 0.004, 0.0, 0.02, 3.5], "1800 to 2000": [0.2, 0.0, 0.0, 0.01, 0.1], "2000 to 2200": [0.2, 0.001, 0.0, 0.01, 0.2], "2200 to 2400": [0.3, 0.001, 0.0, 0.01, 2.2], "2400 to 2600": [0.3, 0.001, 0.0, 0.01, 2.5], "2600 to 2800": [0.7, 0.001, 0.0, 0.01, 2.7], "2800 to 3000": [1.1, 0.002, 0.0, 0.01, 8.2], "3000 to 3200": [7.1, 0.004, 0.0, 0.01, 6.9], "3200 to 3400": [5.2, 0.003, 0.0, 0.01, 1.9], "3400 to 3600": [0.2, 0.001, 0.0, 0.01, 0.1]}}, "run_times": ["r²SCAN+rVV10 relaxation, perturbation theory with a field and Allen–Feldman sums in our DFT code, 2 runs (146 to 149 atoms): 552 to 655 s each on 16 vCPUs (AMD EPYC).", "r²SCAN+rVV10 relaxation, perturbation theory and Allen–Feldman sums in our DFT code, 4 runs (145 to 149 atoms): 344 to 559 s each on 16 vCPUs (AMD EPYC)."]}